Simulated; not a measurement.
{"formula": "Y4CuAl12", "space_group": "Im-3m", "property": "Bader charges", "method": {"name": "r²SCAN, with Bader's analysis of the density", "program": "our DFT code", "known_error": "In our tests on over 100 crystals, our DFT code's and VASP's mean charges of an element differed by 0.01 e in the median, and by about 0.3 e at most, in perchlorates, where our DFT code's match a calculation with all the electrons."}, "notes": ["A Bader charge is not an oxidation state: in a salt it's usually smaller, and in an alloy it also counts how the atoms share the space.", "Our own script averages the atoms' charges, and gives any maximum of the density on a bond between two like atoms of a non-metal or metalloid to those atoms.", "Electrons between the atoms, as in an electride, count as an atom's unless the density has a maximum there."], "values": {"mean_charges_e": {"Y": 1.35, "Cu": -2.03, "Al": -0.28}, "mean_basin_volumes_Å3": {"Y": 16.0, "Cu": 24.8, "Al": 19.1}}, "structure": {"cell": {"a": 8.598}, "sites": [["Y", "8c", 0.25, 0.25, 0.25], ["Cu", "2a", 0, 0, 0], ["Al", "12d", 0.25, 0, 0.5], ["Al", "12e", 0.2913, 0, 0]], "relaxed_in": "r²SCAN", "starting_structure": "a calculated one from the Alexandria database"}, "ground_state": {"method": "r²SCAN", "program": "our DFT code", "energy_above_hull_meV_per_atom": 32, "magnetic_order": "none"}, "run_times": {"this_property": ["Our DFT code, r²SCAN single point with Bader charges (17 atoms, 7×7×7 k-mesh): 26 s on 4 vCPUs (AMD EPYC)."]}}